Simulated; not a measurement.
{"formula": "Mg2Sc3CrS8", "space_group": "R-3m", "property": "electric field gradients and quadrupole couplings", "method": {"name": "r²SCAN", "program": "dft", "known_error": "In our tests on 74 crystals, none a known magnet or with a U, 83 quadrupole couplings lay typically 10% from the measured ones, but small ones can be far off, and in four salts with nearly degenerate d orbitals Fe's Mössbauer splittings were mostly 1.6 to 3 times too large."}, "notes": ["The gradients are for atoms at rest. Vzz is the tensor's principal value of largest size. A coupling is the size of eQVzz/h, for the isotope's tabulated quadrupole moment Q (Stone, IAEA, INDC(NDS)-0833, 2021). A site's number counts its element's sites in the structure's order.", "The gradients are those of the magnetic state, whose order, uneven filling of the orbitals or slight distortion can give a site a gradient or an asymmetry that the structure's symmetry forbids. Where it makes a site's atoms differ, the largest is given. An NQR line leaves out the hyperfine field of that order, which would split it.", "The remaining notes are on the crystal's structure and ground state.", "r²SCAN can choose the wrong magnetic order, or give one to a crystal that really has none."], "caution": "The crystal's structure or ground state is in some doubt; see the notes after the results.", "values": {"sites": {"Mg": {"Vzz_1e21_V_per_m2": 0.115, "asymmetry": 0.0, "isotope": "25Mg", "quadrupole_coupling_size_MHz": 0.551, "highest_NQR_line_MHz": 0.165}, "Sc": {"Vzz_1e21_V_per_m2": 0.86, "asymmetry": 0.38, "Vzz_axis": "at right angles to c", "isotope": "45Sc", "quadrupole_coupling_size_MHz": 4.6, "highest_NQR_line_MHz": 0.97}, "Cr": {"Vzz_1e21_V_per_m2": 0.61, "asymmetry": 0.0, "isotope": "53Cr", "quadrupole_coupling_size_MHz": 2.22, "highest_NQR_line_MHz": 1.11}, "S1": {"Vzz_1e21_V_per_m2": 1.28, "asymmetry": 0.0, "isotope": "33S", "quadrupole_coupling_size_MHz": 2.15, "highest_NQR_line_MHz": 1.07}, "S2": {"Vzz_1e21_V_per_m2": 4.78, "asymmetry": 0.44, "isotope": "33S", "quadrupole_coupling_size_MHz": 8.01, "highest_NQR_line_MHz": 4.13}}}, "structure": {"cell": {"a": 7.471, "c": 18.196}, "sites": [["Mg", "6c", 0, 0, 0.3743], ["Sc", "9d", 0.5, 0, 0.5], ["Cr", "3a", 0, 0, 0], ["S", "6c", 0, 0, 0.242], ["S", "18h", 0.1523, 0.8477, 0.0817]], "relaxed_in": "r²SCAN", "starting_structure": "a calculated one from the Materials Project"}, "ground_state": {"method": "r²SCAN", "program": "dft", "energy_above_hull_meV_per_atom": 21, "magnetic_order": "antiferromagnetic"}, "notes_on_the_results": {"notes": ["The remaining notes are on the crystal's structure and ground state.", "Without a U, the gap in r²SCAN of a compound with moments on an open d shell can be several times too narrow."]}, "run_times": {"this_property": ["r²SCAN single point with electric field gradients (28 atoms, 64 k-points, spin-polarised): 17 s on 16 vCPUs (AMD EPYC)."]}}